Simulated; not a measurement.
{"formula": "Sc6SbAs5", "space_group": "C2/m", "property": "Mössbauer parameters", "of": {"nucleus": "121Sb"}, "method": {"name": "r²SCAN", "program": "dft", "known_error": "In our tests its isomer shifts missed 16 measured ones by 0.5 mm/s on average, and its quadrupole couplings missed 83 measured ones of various elements, three of them Sb's, by 10% in the median."}, "notes": ["The parameters are for atoms at rest. Velocities are for the γ ray of 37.13 keV. The coupling is eQVzz, for the ground level's tabulated quadrupole moment Q of −543 mb (Stone, IAEA, INDC(NDS)-0833, 2021).", "The isomer shift is against InSb, from the density at the nucleus by a straight line that is fitted to the measured shifts of 16 sites. In our tests that line put InSb itself at +0.47 mm/s, and not at zero. How well it ranks similar crystals hasn't been tested.", "Spin–orbit coupling is left out, which can move the gradients at and beside Sb. In our tests it moved some heavy elements' by next to nothing, and Bi's in Bi₂Se₃ by over half."], "caution": "Some of these results are doubtful; see the notes after them.", "values": {"sites": {"Sb": {"isomer_shift_mm_per_s": 1.19, "quadrupole_coupling_mm_per_s": -0.16}}}, "structure": {"cell": {"a": 6.798, "b": 11.766, "c": 6.785, "beta": 109.56}, "sites": [["Sc", "4i", 0.2608, 0, 0.7451], ["Sc", "8j", 0.2414, 0.3271, 0.7433], ["Sb", "2a", 0, 0, 0], ["As", "2d", 0, 0.5, 0.5], ["As", "4g", 0, 0.333, 0], ["As", "4h", 0, 0.1634, 0.5]], "relaxed_in": "r²SCAN", "starting_structure": "a calculated one from the Alexandria database"}, "ground_state": {"method": "r²SCAN", "program": "dft", "energy_above_hull_meV_per_atom": 20, "magnetic_order": "none"}, "notes_on_the_results": {"notes": ["At Sb, a coarser mesh of k-points changes the quadrupole coupling by 0.09 mm/s.", "So its gradient, in 10²¹ V/m², isn't given as a value: Vzz = +0.37 at 54° to its shortest bond (to Sc) and η = 0.24.", "By Löwdin's projections, Sb's valence shell holds 1.58 s and 4.03 p electrons, of which the p orbital along the axis of Vzz holds 1.34 electrons, and the two across it 1.35 each on average. These counts move charge from anions to cations, so they compare only between sites with like neighbours, and to about 0.03 electron. In our tests an imbalance of under 0.2 electron followed the gradient poorly. In a few test crystals an s electron was worth about −19 mm/s of shift, and a p electron +1."]}, "run_times": {"this_property": ["r²SCAN single point with electric field gradients, 2 runs (12 atoms): 13 s (360 k-points) and 21 s (720 k-points) on 16 vCPUs (AMD EPYC).", "r²SCAN single point (12 atoms, 360 k-points): 22 s on 16 vCPUs (AMD EPYC).", "Together these used 15 vCPU-minutes."]}}